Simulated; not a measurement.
{"formula": "Ba2HgBi2", "space_group": "Cmc2_1", "property": "Bader charges", "method": {"name": "r²SCAN+rVV10, with Bader's analysis of the density", "program": "our DFT code", "known_error": "In our tests on over 100 crystals, our DFT code's and VASP's mean charges of an element differed by 0.01 e in the median, and by about 0.3 e at most, in perchlorates, where our DFT code's match a calculation with all the electrons."}, "notes": ["Sites are numbered by element in the order of the structure's list, and are given only where an element's atoms differ by 0.05 e or more.", "A Bader charge is not an oxidation state: in a salt it's usually smaller, and in an alloy it also counts how the atoms share the space.", "Our own script averages the atoms' charges, and gives any maximum of the density on a bond between two like atoms of a non-metal or metalloid to those atoms.", "Electrons between the atoms, as in an electride, count as an atom's unless the density has a maximum there.", "The values leave out spin–orbit coupling."], "caution": "The crystal's structure or ground state is in some doubt; see the notes after the results.", "values": {"mean_charges_e": {"Ba": 1.28, "Hg": -0.39, "Bi": -1.08}, "charges_of_unlike_sites_e": {"Bi1": -1.04, "Bi2": -1.12}, "mean_basin_volumes_Å3": {"Ba": 31.2, "Hg": 32.1, "Bi": 50.4}}, "structure": {"cell": {"a": 5.027, "b": 18.571, "c": 8.366}, "sites": [["Ba", "4a", 0, 0.0246, 0], ["Ba", "4a", 0, 0.208, 0.3311], ["Hg", "4a", 0, 0.4109, 0.1597], ["Bi", "4a", 0, 0.1691, 0.7435], ["Bi", "4a", 0, 0.4299, 0.7858]], "relaxed_in": "r²SCAN+rVV10", "starting_structure": "a calculated one from the Open Quantum Materials Database"}, "ground_state": {"method": "r²SCAN+rVV10", "program": "our DFT code", "energy_above_hull_meV_per_atom": 23, "magnetic_order": "none"}, "notes_on_the_results": {"notes": ["The remaining notes are on the crystal's structure and ground state.", "The crystal lies 23 meV per atom above another structure of this formula, one from Alexandria in space group Pbcm.", "The ground state's bands, in r²SCAN+rVV10, touch or overlap only slightly, and that functional can close a real gap."]}, "run_times": {"this_property": ["Our DFT code, r²SCAN+rVV10 single point with Bader charges (10 atoms, 240 k-points): 32 s on 16 vCPUs (Intel Xeon)."]}}